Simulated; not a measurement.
{"formula": "CoCr2O4", "space_group": "Fd-3m", "property": "the electronic and static permittivities, Born charges and optical vibrations at Γ", "method": {"name": "the dielectric response, starting from the crystal as relaxed in r²SCAN+U (U = 2.3 eV on Co and 1 eV on Cr)", "program": "our DFT code", "run_in": "PBEsol+U", "as_run": ["Perturbation theory here doesn't take r²SCAN+U with spin, so the crystal was relaxed again in PBEsol+U, with a U of 3.32 eV on Co and 2.8 eV on Cr. Its cell is then 1.0% smaller, and its gap on the k-mesh is 2.21 eV."], "by_quantity": ["birefringence: PBEsol+U, of the electrons alone, at long wavelengths, on the crystal relaxed again in that, with a U of 3.32 eV on Co and 2.8 eV on Cr; in size", "electronic permittivity, static permittivity: PBEsol+U, on the crystal relaxed again in that, with a U of 3.32 eV on Co and 2.8 eV on Cr", "refractive index: PBEsol+U, of the electrons alone, at long wavelengths, on the crystal relaxed again in that, with a U of 3.32 eV on Co and 2.8 eV on Cr"], "in_general": "Perturbation theory gives the electronic permittivity and Born charges, without dispersion corrections. Where it can't take the ground state's functional, the crystal is relaxed in another. Harmonic vibrations give the ions' part. Against measurements, r²SCAN's electronic permittivity was typically 5% off (HSE06's 2%), at worst 31% high or 66% low, and the top frequency 3%. Across 120 crystals, r²SCAN's static permittivity was typically 4% off below 20, and 21% above. Our DFT code gives the electrons' response and force constants. A repeat uses VASP. Our own scripts take slopes where VASP gives only forces or Berry phases, impose symmetry and sum rules, find the modes, and apply Gonze and Lee's formulas.", "caveats": ["In our tests on other crystals, without a U, PBEsol's electronic permittivity was typically 10% above measurement, and more at narrow gaps."]}, "notes": ["Our DFT code calculated the response to a field and the vibrations at Γ by perturbation theory in PBEsol+U, for the relaxed crystal, in its magnetic order."], "values": {"electronic_permittivity": 6.08, "static_permittivity": 11.2, "refractive_index": 2.465, "birefringence": 0, "lowest_optical_vibration_at_Γ_in_cm⁻¹": 192, "highest_vibration_at_Γ_without_the_longitudinal_shift_in_cm⁻¹": 664, "highest_vibration_at_Γ_with_the_longitudinal_shift_in_cm⁻¹": 672}, "structure": {"origin_choice": 2, "cell": {"a": 8.351}, "sites": [["Co", "8a", 0.125, 0.125, 0.125], ["Cr", "16d", 0.5, 0.5, 0.5], ["O", "32e", 0.2619, 0.2619, 0.2619]], "relaxed_in": "r²SCAN+U (U = 2.3 eV on Co and 1 eV on Cr)", "starting_structure": "a measured one from the Crystallography Open Database"}, "notes_on_the_results": {"notes": ["Perturbation theory here doesn't take r²SCAN+U with spin, so the crystal was relaxed again in PBEsol+U, with a U of 3.32 eV on Co and 2.8 eV on Cr. Its cell is then 1.0% smaller, and its gap on the k-mesh is 2.21 eV. In our tests on other crystals, without a U, PBEsol's electronic permittivity was typically 10% above measurement, and more at narrow gaps.", "Electronic permittivity ε∞, with the ions held: 6.08. Well below the gap and above the vibrations, the mean gives a refractive index of 2.465.", "Born charges in e, as means over directions: Co +2.40, Cr +3.10 (principal values +2.61, +2.61 and +4.08), O −2.15.", "Static permittivity, with the ions free and the cell held: 11.2. Of the 5.14 that the ions add to the mean, 3.53 comes from the vibration at 481 cm⁻¹ (kinetic energy 66% O and 34% Cr), 0.73 from that at 583 cm⁻¹ (80% O and 19% Cr) and 0.67 from that at 208 cm⁻¹ (60% Co, 27% Cr and 13% O). The polar vibrations' mean frequency, weighted by what each adds and taken over inverse squares, is 387 cm⁻¹.", "Optical vibrations at Γ, without the longitudinal shift, in cm⁻¹: 192 (×3), 196 (×3), 208* (×3), 323 (×2), 387* (×3), 426 (×3), 450 (×2), 452 (×3), 478 (×2), 481* (×3), 494, 499 (×3), 582 (×3), 583* (×3), 635, 664. Those marked * are infrared-active. The lowest one's kinetic energy is 94% Co, and the highest one's 100% O. With the field that a long polar wave brings, the highest frequency in any direction is 672 cm⁻¹, and that vibration's kinetic energy is 73% O and 24% Cr."]}, "run_times": {"this_calculation": ["Our DFT code, PBEsol+U single point, 5 runs (14 atoms, spin-polarised): from 4 s (4×4×4 k-mesh, light settings) to 14 s (7×7×7 k-mesh) on 4 vCPUs (AMD EPYC), summing to 38 s.", "Our DFT code, PBEsol+U search for the lowest filling of the orbitals, 2 runs (14 atoms, 16 k-points, spin-polarised, light settings): 3 to 12 s each on 4 vCPUs (AMD EPYC).", "Our DFT code, PBEsol+U relaxation (14 atoms, 4×4×4 k-mesh, spin-polarised, 4 steps): 14 s on 4 vCPUs (AMD EPYC).", "Our DFT code, PBEsol+U single point with band energies, 4 runs (14 atoms, 7×7×7 k-mesh, spin-polarised): from 14 s (bands at 21 k-points) to 17 s (bands at 34 k-points) on 4 vCPUs (AMD EPYC), summing to 60 s.", "Our DFT code, PBEsol+U DFPT Γ-point phonons, permittivity and Born charges with their ground state (14 atoms, 5×5×5 k-mesh, spin-polarised): 1.8 min on 16 vCPUs (AMD EPYC).", "Together these used 37 vCPU-minutes."]}}